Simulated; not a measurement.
{"formula": "TlEuI3", "space_group": "Cmcm", "property": "effective masses", "method": {"name": "r²SCAN+rVV10 without spin–orbit coupling or phonons, as the bare bands' conductivity masses, averaged over each edge's carriers at 300 K", "program": "The DFT code and BoltzTraP2 26.3.1", "known_error": "We have no test on magnets or on bands as narrow as its holes', whose masses depend strongly on the functional, and whose real carriers often hop as small polarons."}, "notes": ["A carrier's mass is the harmonic mean over directions.", "The distance to the next band is the least at one k-point, among the states within 0.1 eV of the edge.", "A density-of-states mass is that of one band with both spins which would hold as many carriers.", "The moments are held in their order, which a real crystal may have lost at 300 K. Another order, even of nearly the same energy, can halve or double a heavy mass.", "Values are capped at 50 mₑ. A heavier mass is only rough, and the interpolation's noise can make it far too light.", "r²SCAN+rVV10 puts europium's filled 4f states too high, so the holes here may be theirs where a real crystal's aren't.", "Coordinates of k are in the reciprocal axes of the conventional cell.", "The remaining notes are on the crystal's structure and ground state.", "r²SCAN can make the volume of a compound of divalent Eu 5% too small.", "r²SCAN puts europium's filled 4f states too high, so the real gap may be much wider than r²SCAN's.", "The ground state's two gaps alone don't show whether spin–orbit coupling has inverted the bands.", "With spin–orbit coupling a gap in r²SCAN+rVV10 is usually too narrow, unless the bands are inverted, so it needn't be nearer the real one than the gap without.", "r²SCAN+rVV10 can choose the wrong magnetic order, or give one to a crystal that really has none."], "caution": "Some of these results are doubtful; see the notes after them.", "values": {"electron_mass_mₑ": 0.52, "electron_masses_by_direction_mₑ": {"along a": 0.31, "along b": 0.69, "along c": 0.9}, "electron_density_of_states_mass_mₑ": 0.34, "effective_density_of_conduction_states_at_300_K_per_cm3": 5e+18, "conduction_bottom_at": "zone-boundary point k = (0, 1, 0)", "distance_to_the_next_conduction_band_of_its_spin_eV": 0.23, "distance_to_the_conduction_bottom_of_the_other_spin_eV": 0.28, "hole_mass_mₑ": 34, "hole_masses_by_direction_mₑ": {"along a": 20, "along c": 28, "along b": "over 50"}, "hole_density_of_states_mass_mₑ": 23, "effective_density_of_valence_states_at_300_K_per_cm3": 2.9e+21, "valence_top_at": "Γ", "distance_to_the_next_valence_band_of_its_spin_eV": 0.0, "distance_to_the_valence_top_of_the_other_spin_eV": 2.51}, "structure": {"cell": {"a": 4.643, "b": 15.025, "c": 11.804}, "sites": [["Tl", "4c", 0, 0.2499, 0.25], ["Eu", "4a", 0, 0, 0], ["I", "4c", 0, 0.919, 0.25], ["I", "8f", 0, 0.3578, 0.5593]], "relaxed_in": "r²SCAN+rVV10", "starting_structure": "a calculated one, made by putting other elements into a structure from the Materials Project or the Crystallography Open Database and relaxing it with the learned potential PET-OMat"}, "ground_state": {"method": "r²SCAN+rVV10", "program": "dft", "energy_above_hull_meV_per_atom": 0, "magnetic_order": "ferromagnetic", "kind_of_order_is_decided_in_this_method": false}, "notes_on_the_results": {"notes": ["Spin–orbit coupling, which is left out, takes much of r²SCAN+rVV10's gap, so the real masses may be far from these, and even several times lighter.", "The valence band comes within 0.02 eV of its top at the zone-boundary point k = (0, 1, 0) too.", "Holes, whose edge lies at Γ: 19.6 mₑ along a, 28.0 along c and 460 along b, with a harmonic mean of 33.8. Their band comes within 0.02 eV of that edge at the zone-boundary point k = (0, 1, 0), where the gap counts as direct. Their density-of-states mass, that of one band with both spins which would hold as many carriers as all their valleys do, is 23.5 mₑ. Two bands of one spin meet at the edge, to within 5 meV. The other spin's edge lies about 2.51 eV lower.", "The gap of these bands, 0.91 eV, is well under HSE06's, 2.89, so their edges may be other states than the real ones, or have other shapes.", "The remaining notes are on the crystal's structure and ground state.", "The magnetic order is undecided, since the lowest states are too close to rank with confidence.", "The gap depends on the order: in r²SCAN+rVV10 and on the same k-points, another state, with opposed spins and no net moment, has a gap that is 0.10 eV wider."]}, "run_times": {"this_property": ["r²SCAN+rVV10 single point with band energies, 6 runs (10 atoms, 96 k-points, spin-polarised): from 24 s (bands at 34 k-points) to 90 s (bands at 320 k-points) on 16 vCPUs, summing to 5.2 min.", "BoltzTraP2, band interpolation and Boltzmann transport (10 atoms, 17 bands, 470 irreducible k-points): 13 s on 4 vCPUs (Intel Xeon).", "Together these used 85 vCPU-minutes."]}}